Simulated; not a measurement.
{"formula": "CsMo3Br3Cl4", "space_group": "P-31c", "property": "band gap under pressure", "method": {"name": "r²SCAN+U+rVV10 (U = 2.7 eV on Mo), from cells of slightly less and more volume with the shape and atoms relaxed, at 0 K", "program": "dft", "known_error": "In our tests of r²SCAN on nine mostly stiff crystals without moments, the gap's dE/d ln V was on average 1.0 eV from the measured one and its dE/dP 7 meV per GPa, though a soft crystal's error per GPa can be many times that."}, "notes": ["The remaining notes are on the crystal's structure and ground state.", "In our tests on five chlorides and bromides, the gap in r²SCAN with a U was up to 1.5 eV too narrow.", "A U works against bonds between atoms of Mo or W, and favours moments in their place: in our tests with r²SCAN, it removed the pairs of MoO₂'s measured structure, and took the real La₂Mo₂O₇ from 9 to 67 meV per atom above the hull. This crystal has such bonds, so its energy above the hull is probably too high."], "caution": "Some of these results are doubtful; see the notes after them.", "values": {"gap_slope_with_pressure_meV_per_GPa": -13.0, "gap_slope_with_log_volume_eV": 0.19, "least_direct_gap_slope_with_log_volume_eV": 0.17, "hydrostatic_bulk_modulus_GPa": 14.7}, "structure": {"cell": {"a": 10.009, "c": 14.716}, "sites": [["Cs", "2b", 0, 0, 0], ["Cs", "2c", "1/3", "2/3", 0.25], ["Mo", "12i", 0.1825, 0.5172, 0.678], ["Br", "12i", 0.043, 0.3525, 0.0838], ["Cl", "4f", "1/3", "2/3", 0.5438], ["Cl", "12i", 0.0472, 0.3759, 0.8205]], "relaxed_in": "r²SCAN+U+rVV10 (U = 2.7 eV on Mo)", "starting_structure": "a calculated one from the Materials Project"}, "ground_state": {"method": "r²SCAN+U+rVV10", "program": "dft", "energy_above_hull_meV_per_atom": 269, "band_gap_eV": 2.99, "magnetic_order": "none"}, "notes_on_the_results": {"notes": ["With 2% less and more volume (steps of 0.02 in ln V), and the shape and atoms relaxed, the pressure changes by +0.32 and −0.27 GPa, which is a bulk modulus of 14.7 GPa. Each 1% of volume changes a by 0.27% and c by 0.45%.", "The r²SCAN+U+rVV10 gap changes by −3 meV when squeezed and by +4 meV when stretched, so dE/d ln V is 0.19 eV and dE/dP is −13.0 meV per GPa.", "The least direct gap changes by −3 meV when squeezed and by +4 meV when stretched, so its dE/d ln V is 0.17 eV and its dE/dP is −11.3 meV per GPa.", "A slope of under 1 eV in the volume is within the method's error, so even its sign is unsure.", "The remaining notes are on the crystal's structure and ground state.", "The crystal's relaxation began in space group P31c with 44 atoms in the primitive cell, and ended within 0.03 Å of the higher symmetry of space group P-31c.", "The lowest calculated mixture of competing phases rests on the fitted energy of Mo, with which that metal's compounds are usually off by 0.1 eV for each of its atoms, and seldom by over 0.3. Alloys and other metal-rich compounds of Mo are left out in r²SCAN+U+rVV10, and one of them might lower the mixture."]}, "run_times": {"this_property": ["r²SCAN+U+rVV10 relaxation in a fixed cell, 5 runs (44 atoms, 48 k-points): from 89 s (1 step) to 4.5 min (6 steps) on 16 vCPUs (AMD EPYC), summing to 14 min.", "r²SCAN+U+rVV10 single point with band energies, 3 runs (44 atoms, 48 k-points, bands at 14 k-points): 87 s to 2.4 min each on 16 vCPUs, summing to 5.5 min.", "Together these used 5.3 vCPU-hours."]}}